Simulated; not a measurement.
{"formula": "PbCo2(HPO3)3", "space_group": "Cm", "property": "altermagnetism and spin splitting", "method": {"name": "r²SCAN+U (U = 2.3 eV on Co)", "program": "dft", "known_error": "Its classing of a given order agreed with a second analysis for all 137 antiferromagnets in our tests, so it is as sure as the calculated order and structure."}, "notes": ["These values belong to the calculated collinear order, which may well not be the real one, and another order would have others.", "The values leave out spin–orbit coupling.", "The remaining notes are on the crystal's structure and ground state.", "In our tests on oxides, the gap in r²SCAN with a U missed measured ones by 0.5 eV on average, and was about as often too wide as too narrow.", "r²SCAN+U can choose the wrong magnetic order, or give one to a crystal that really has none.", "With a U, an order of the d orbitals can distort a crystal far more than it really does."], "caution": "The crystal's structure or ground state is in some doubt; see the notes after the results.", "values": {"is_altermagnet": false, "largest_spin_moment_within_a_sphere_μB": 2.64}, "structure": {"cell": {"a": 9.234, "b": 5.329, "c": 9.027, "beta": 110.12}, "sites": [["Pb", "2a", 0, 0, 0], ["Co", "2a", 0.1275, 0, 0.3847], ["Co", "2a", 0.2406, 0, 0.7239], ["H", "2a", 0.4787, 0, 0.436], ["H", "2a", 0.5508, 0, 0.6505], ["H", "2a", 0.7778, 0, 0.3373], ["P", "2a", 0.4241, 0, 0.2713], ["P", "2a", 0.6064, 0, 0.8148], ["P", "2a", 0.8325, 0, 0.5021], ["O", "2a", 0.0087, 0, 0.5531], ["O", "2a", 0.2484, 0, 0.2227], ["O", "2a", 0.4686, 0, 0.8719], ["O", "4b", 0.205, 0.2645, 0.8712], ["O", "4b", 0.2681, 0.2604, 0.5511], ["O", "4b", 0.4892, 0.2399, 0.2245]], "relaxed_in": "r²SCAN+U (U = 2.3 eV on Co)", "starting_structure": "a measured one from the Crystallography Open Database"}, "ground_state": {"method": "r²SCAN+U", "program": "dft", "energy_above_hull_meV_per_atom": 14, "magnetic_order": "antiferromagnetic"}, "notes_on_the_results": {"notes": ["In the calculated order, spins are parallel out to 2.88 Å, and opposed in 2/3 of the Co1–Co1 pairs at 5.33 Å and in 2/3 of the Co2–Co2 pairs at 5.33 Å. An element's sites are numbered as they come in the structure. The real crystal's pattern can be another.", "It isn't an altermagnet, since a translation takes one spin's atoms to the other's, which makes the two spins' bands the same at every k-point. None of the orders that were searched is one.", "The remaining notes are on the crystal's structure and ground state.", "The crystal's structure is within 0.1 Å of space group R3m.", "The crystal's relaxation began in space group R3m with 18 atoms in the primitive cell, and didn't keep that symmetry.", "The lowest calculated mixture of competing phases rests on the fitted energy of Co, with which that metal's compounds are usually off by 0.1 eV for each of its atoms, and seldom by over 0.3. Alloys and other metal-rich compounds of Co are left out in r²SCAN+U, and one of them might lower the mixture."]}}